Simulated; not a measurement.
{"formula": "CaMnOSe", "space_group": "Cmc2_1", "property": "dielectric response", "method": {"name": "r²SCAN finite displacements for the vibrations and the Born charges, by forces and Berry phases, and HSE06 perturbation theory for the electronic permittivity, at 0 K, in its magnetic order and averaged over that order's domains", "program": "dft", "known_error": "In our tests of this method on magnetic insulators in which HSE06 gave a value, most of them with a U, the electronic permittivity was typically 5% from the measured one (12 crystals, whose mean errors reached 10%), and the static one typically 7% (15, many measured at room temperature, whose mean errors reached 21%)."}, "notes": ["Perturbation theory here doesn't take r²SCAN with spin, so the electronic permittivity is HSE06's, on the same structure.", "The indices and the reflectance, at normal incidence, hold well below the gap and above the vibrations, and the polarisability is by Clausius and Mossotti's relation. A single permittivity is a mean over directions, and the single index and the reflectance follow from the mean electronic permittivity. The principal indices are listed lowest first, and the birefringence is their spread.", "Tensors have x along a and y in the plane of a and b, and a Born tensor is that of the atom at its site's listed position, with a row for each direction of the field.", "The listed frequencies are harmonic, at Γ and transverse, with each degenerate set given once. Stability away from Γ wasn't calculated.", "The static permittivity is for a cell that keeps its shape, so it leaves out any part from a piezoelectric strain.", "The remaining notes are on the crystal's structure and ground state.", "r²SCAN can choose the wrong magnetic order, or give one to a crystal that really has none."], "caution": "The crystal's structure or ground state is in some doubt; see the notes after the results.", "structure": {"cell": {"a": 3.882, "b": 13.528, "c": 5.949}, "sites": [["Ca", "4a", 0, 0.1629, 0], ["Mn", "4a", 0, 0.4504, 0.1204], ["O", "4a", 0, 0.4262, 0.4495], ["Se", "4a", 0, 0.162, 0.4951]], "relaxed_in": "r²SCAN", "starting_structure": "a calculated one from the Open Quantum Materials Database"}, "values": {"static_permittivity": 9.86, "electronic_permittivity": 4.66, "ionic_permittivity": 5.2, "refractive_index": 2.16, "principal_refractive_indices": [2.113, 2.119, 2.239], "birefringence": 0.125, "reflectance_below_the_gap": 0.134, "electronic_polarisability_Å3_per_formula_unit": 10.2, "static_permittivity_tensor": [[10.4, 0, 0], [0, 10.1, 0], [0, 0, 9.07]], "electronic_permittivity_tensor": [[5.01, 0, 0], [0, 4.49, 0], [0, 0, 4.47]], "born_charges_e": [{"site": "Ca", "mean": 2.5, "tensor": [[2.58, 0, 0], [0, 2.46, 0.08], [0, 0.28, 2.46]]}, {"site": "Mn", "mean": 1.87, "tensor": [[1.7, 0, 0], [0, 1.9, -0.22], [0, -0.38, 2.02]]}, {"site": "O", "mean": -2.31, "tensor": [[-1.96, 0, 0], [0, -2.43, -0.43], [0, -0.29, -2.55]]}, {"site": "Se", "mean": -2.06, "tensor": [[-2.32, 0, 0], [0, -1.93, 0.14], [0, 0.1, -1.93]]}], "infrared_active_frequencies_cm-1": [58, 87, 139, 147, 148, 165, 175, 188, 199, 205, 222, 251, 329, 403, 447, 515, 528], "permittivity_that_each_adds": [0.04, 0.15, 0.31, 0.51, 0.04, 0.01, 0.56, 0.54, 0.18, 0.9, 0.05, 0.32, 0.74, 0.25, 0.18, 0.23, 0.17], "other_optical_frequencies_cm-1": [88, 127, 190, 327], "highest_polar_longitudinal_frequency_cm-1": 570}, "ground_state": {"method": "r²SCAN", "program": "dft", "energy_above_hull_meV_per_atom": 0, "magnetic_order": "antiferromagnetic"}, "notes_on_the_results": {"notes": ["Of the 5.20 that the ions add to the mean permittivity, 0.90 comes from the vibration at 205 cm⁻¹ (kinetic energy 75% Ca and 21% Se), 0.74 from that at 329 cm⁻¹ (81% O and 18% Ca) and 0.56 from that at 175 cm⁻¹ (44% Mn, 44% Se and 12% Ca). The lowest vibration that adds 0.1 or more is at 87 cm⁻¹ (53% Se, 25% Mn and 17% Ca), and adds 0.15. The polar vibrations' mean frequency, weighted by what each adds and taken over inverse squares, is 193 cm⁻¹. That leaves out those under 87 cm⁻¹, which together add only 0.04.", "The lowest optical vibration's kinetic energy is 46% Se, 35% Mn and 15% Ca, and the highest one's 94% O.", "For comparison, the crystal was relaxed again and calculated wholly in PBEsol, with a U of 3.9 eV on Mn. Its volume there is 0.1% smaller. Its gap on the k-mesh is then 2.18 eV. That gives a mean electronic permittivity of 5.22 and a static one of 10.5, with the lowest vibration at 55 cm⁻¹. That relaxation, and any run in PBEsol with phonons or Berry phases, count in this record's times, but not in its values.", "The remaining notes are on the crystal's structure and ground state.", "Without a U, the gap in r²SCAN of a compound with moments on an open d shell can be several times too narrow."]}, "run_times": {"this_property": ["r²SCAN finite-difference Γ-point phonons with their ground state (16 atoms, 48 k-points, spin-polarised): 6.5 min on 16 vCPUs (Intel Xeon).", "r²SCAN single point with Berry-phase polarisation, 25 runs (16 atoms, 80 k-points, spin-polarised): 18 to 61 s each on 16 vCPUs, summing to 17 min.", "HSE06 single point (16 atoms, 18 k-points, spin-polarised): 53 s on 16 vCPUs (Intel Xeon).", "HSE06 DFPT permittivity and Born charges with their ground state (16 atoms, 18 k-points, further k-points of its own for the field's response, spin-polarised): 21 min on 32 vCPUs (Intel Xeon).", "PBEsol+U single point (16 atoms, 36 k-points, spin-polarised): 16 s on 4 vCPUs (AMD EPYC).", "PBEsol+U single point (16 atoms, 150 k-points, spin-polarised): 22 s on 16 vCPUs (AMD EPYC).", "PBEsol+U relaxation (16 atoms, 36 k-points, spin-polarised, 6 steps): 17 s on 16 vCPUs (AMD EPYC).", "PBEsol+U single point with band energies, 2 runs (16 atoms, 150 k-points, spin-polarised): 23 s (bands at 21 k-points) and 55 s (bands at 91 k-points) on 16 vCPUs (AMD EPYC).", "PBEsol+U DFPT Γ-point phonons, permittivity and Born charges with their ground state (16 atoms, 54 k-points, further k-points of its own for the field's response, spin-polarised): 3.1 min on 16 vCPUs (Intel Xeon).", "Together these used 19 vCPU-hours."]}}